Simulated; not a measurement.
{"material": "GaN with Sr on 25% of the cation sites and Si on 25% of the cation sites, stress-free", "wanted": "its permittivity, stiffness and piezoelectric constants", "series": ["GaN with 12 X on cation sites and 12 Si on cation sites, in a cell of 48 formula units, stress-free: the element X changes", "GaN with 12 Sr on cation sites and 12 X on cation sites, in a cell of 48 formula units, stress-free: the element X changes", "GaN with n Sr on cation sites and n Si on cation sites, in a cell of 48 formula units, stress-free: the number n changes"], "method": "Plane-wave PAW DFT in our DFT code, at 0 K, in a neutral periodic cell of 48 formula units, Ga24Sr12Si12N48, with a smooth cutoff centred at 570 eV (510 in HSE06). Structures were searched with the learned potential PET-MAD, and relaxed on the forces of r²SCAN+rVV10. The cations are in one fixed quasi-random arrangement. The cell's a and c are relaxed, and it keeps its hexagonal shape. Values in r²SCAN, PBEsol, LDA and HSE06 are each relaxed again in that functional, on its own lattice. Gaps are between the last filled and the first empty level on four k-points that include Γ, after a search for lower electronic states. Optical permittivities and Born charges are by perturbation theory, on k-points that our DFT code refines. The ions' harmonic response, the stiffness and the Berry phases are by finite differences on a shifted 2×2×2 k-mesh, and in HSE06 on those four points.", "definitions": "Permittivities are relative and at fixed strain, stiffnesses are at fixed field, and piezoelectric constants are the proper ones. All are those of one domain, with no part from moving walls, hopping defects or a change of phase. Axis 3 is c, from a cation to the anion that it bonds along c, and the tensors are averaged about it. d33f = e33/C33 and e31f = e31 − e33·C13/C33 are a clamped film's, kt² = e33²/(e33² + ε₀·ε33·C33), and the sound speed is the longitudinal one at open circuit. The effective polar frequency is that at which one vibration with all the Born charges' strength would give the ions' part of the permittivity. The shifts are means along axis 3, for a field or a strain along it, and linearity is tested only there. Coordinations are Hoppe's effective ones.", "known_errors": ["Mean errors of r²SCAN+rVV10 against measurements at room temperature, with marks that were set beforehand: undoped wurtzites' stiffness, 5% on 15 values (mark 10%); undoped wurtzites' piezoelectric constants, 17% on 6 values (mark 20%); undoped wurtzites' static permittivity, 8% on 5 values (mark 15%); d33 in wurtzite alloys other than AlScN, 57% on 4 values (mark 30%), which misses; their gain in d33, 37% on 6 changes with doping (mark 50%); wurtzites' optical permittivity, 12% on 11 values (mark 10%) and 37% on 5 changes with doping (mark 50%), which misses.", "For GaN alone, the sizes were off by these amounts: static permittivity +0 to +1% (2 values); stiffness −2 to +5% (5 values); optical permittivity +1% (1 value).", "Most alloys' measured values are films' or resonators', and laboratories differ by up to about half, so that error may not all be the method's. Strained films, GaN's piezoelectric constants and hosts other than AlN, GaN and ZnO weren't checked against measurements.", "Against denser k-meshes, in three alloys, the semilocal permittivities, stiffnesses and e33 moved by 0.2% at most, and the shears' e by under 2%.", "In 8 polar cells VASP, along our DFT code's patterns of shifts, differed on average by 12.6% in the ions' part of ε33, 1.2% in e33 and 0.3% in C33.", "In 12 nitride alloys, the standard deviation between two or three quasi-random arrangements was 0 to 8% in e33, 1 to 12% in d33f and 0 to 5% in ε33."], "doubts": ["Some of these results are doubtful; see the notes after them."], "phases": {"wurtzite": {"static_permittivity_33": {"r²SCAN+rVV10": 15.24, "r²SCAN": 18.89, "PBEsol": 15.74, "LDA": 15.15, "HSE06": 16.03}, "static_permittivity_11": {"r²SCAN+rVV10": 12.72, "r²SCAN": 13.69, "PBEsol": 13.39, "LDA": 12.84, "HSE06": 13.99}, "optical_permittivity_33": {"r²SCAN+rVV10": 5.59, "r²SCAN": 5.55, "PBEsol": 6.18, "LDA": 6.04, "HSE06": 5.15}, "optical_permittivity_11": {"r²SCAN+rVV10": 5.55, "r²SCAN": 5.51, "PBEsol": 6.13, "LDA": 6.01, "HSE06": 5.12}, "e33_C_per_m2": {"r²SCAN+rVV10": 0.36, "r²SCAN": -0.5, "PBEsol": 0.59, "LDA": 0.65, "HSE06": -0.09}, "e31_C_per_m2": {"r²SCAN+rVV10": -0.28, "r²SCAN": -0.34, "PBEsol": -0.31, "LDA": -0.34, "HSE06": -0.58}, "e15_C_per_m2": {"r²SCAN+rVV10": -0.23, "r²SCAN": -0.23, "PBEsol": -0.23, "LDA": -0.27, "HSE06": 0.0}, "d33_pm_per_V": {"r²SCAN+rVV10": 2.4, "r²SCAN": -1.8, "PBEsol": 3.8, "LDA": 3.9, "HSE06": 0.7}, "d31_pm_per_V": {"r²SCAN+rVV10": -1.5, "r²SCAN": -0.6, "PBEsol": -2.0, "LDA": -2.1, "HSE06": -2.1}, "d15_pm_per_V": {"r²SCAN+rVV10": -3.6, "r²SCAN": -3.9, "PBEsol": -3.6, "LDA": -4.1, "HSE06": 0.0}, "d33f_pm_per_V": {"r²SCAN+rVV10": 1.41, "r²SCAN": -2.24, "PBEsol": 2.45, "LDA": 2.52, "HSE06": -0.43}, "e31f_C_per_m2": {"r²SCAN+rVV10": -0.4, "r²SCAN": -0.17, "PBEsol": -0.5, "LDA": -0.56, "HSE06": -0.56}, "thickness_coupling_kt2_percent": {"r²SCAN+rVV10": 0.4, "r²SCAN": 0.7, "PBEsol": 1.0, "LDA": 1.2, "HSE06": 0.0}, "C33_GPa": {"r²SCAN+rVV10": 254, "r²SCAN": 225, "PBEsol": 241, "LDA": 257, "HSE06": 216}, "C11_GPa": {"r²SCAN+rVV10": 219, "r²SCAN": 212, "PBEsol": 205, "LDA": 219, "HSE06": 200}, "C12_GPa": {"r²SCAN+rVV10": 110, "r²SCAN": 104, "PBEsol": 102, "LDA": 111, "HSE06": 92}, "C13_GPa": {"r²SCAN+rVV10": 84, "r²SCAN": 77, "PBEsol": 81, "LDA": 86, "HSE06": 57}, "C44_GPa": {"r²SCAN+rVV10": 66, "r²SCAN": 60, "PBEsol": 63, "LDA": 66, "HSE06": 56}, "sound_speed_along_c_km_per_s": {"r²SCAN+rVV10": 7.09, "r²SCAN": 6.71, "PBEsol": 6.92, "LDA": 7.06, "HSE06": 6.54}, "gap_eV": {"r²SCAN+rVV10": 1.17, "r²SCAN": 1.17, "PBEsol": 0.8, "LDA": 0.94, "HSE06": 2.02}, "lattice_constants_A": {"r²SCAN+rVV10": [3.341, 5.264], "r²SCAN": [3.351, 5.278], "PBEsol": [3.343, 5.266], "LDA": [3.311, 5.219], "HSE06": [3.348, 5.278]}, "what_explains_them_in_r²SCAN+rVV10": {"c_over_a": 1.576, "mean_u": 0.3849, "least_and_most_buckling_of_a_column_A": [0.1, 0.94], "volume_per_cation_site_A3": 25.44, "density_g_per_cm3": 5.077, "by_element": {"Ga": {"coordination": 3.8, "bond_A": 1.961, "bader_charge_e": 1.62, "born_charge_11_33_e": [2.72, 2.8], "shift_against_N_pm_per_MV_per_cm": 0.52, "shift_against_N_pm_per_percent_of_strain": 0.3}, "Sr": {"coordination": 4.3, "bond_A": 2.466, "bader_charge_e": 1.45, "born_charge_11_33_e": [2.36, 2.41], "shift_against_N_pm_per_MV_per_cm": 0.65, "shift_against_N_pm_per_percent_of_strain": 1.61}, "Si": {"coordination": 3.6, "bond_A": 1.751, "bader_charge_e": 3.09, "born_charge_11_33_e": [3.1, 3.21], "shift_against_N_pm_per_MV_per_cm": 0.24, "shift_against_N_pm_per_percent_of_strain": 0.28}, "N": {"coordination": 2.7, "bond_A": 1.86, "bader_charge_e": -1.95, "born_charge_11_33_e": [-2.73, -2.81]}}, "largest_shear_stress_that_the_held_shape_leaves_GPa": 2.7, "effective_polar_frequency_11_33_per_cm": [437, 386], "ions'_part_of_the_permittivity_33": {"linear": 9.65, "between fields of ±1 MV/cm": 9.79}, "with_the_ions_clamped": {"e33_C_per_m2": -0.65, "C33_GPa": 372}, "ions'_part_of_e33_C_per_m2": {"linear": 1.01, "between strains of ±0.5%": 0.94}}}}, "changes": {"from": "GaN, stress-free", "the wurtzite phase's static permittivity along c": {"r²SCAN+rVV10": 4.7, "r²SCAN": 8.26, "PBEsol": 4.55, "LDA": 4.45, "HSE06": 5.75, "methods_agree_on_the_sign": "yes"}, "the wurtzite phase's e33, in C/m²": {"r²SCAN+rVV10": -0.43, "r²SCAN": -1.23, "PBEsol": -0.16, "LDA": -0.16, "HSE06": -0.86, "methods_agree_on_the_sign": "yes"}, "the wurtzite phase's d33 with its plane clamped, in pm/V": {"r²SCAN+rVV10": -0.55, "r²SCAN": -4.06, "PBEsol": 0.49, "LDA": 0.54, "HSE06": -2.35, "methods_agree_on_the_sign": "no"}, "the wurtzite phase's thickness coupling kt², in %": {"r²SCAN+rVV10": -1.2, "r²SCAN": -0.7, "PBEsol": -0.5, "LDA": -0.5, "HSE06": -1.6, "methods_agree_on_the_sign": "yes"}, "the wurtzite phase's C33, in GPa": {"r²SCAN+rVV10": -150, "r²SCAN": -174, "PBEsol": -141, "LDA": -152, "HSE06": -185, "methods_agree_on_the_sign": "yes"}}, "r²SCAN+rVV10_structure_of_the_wurtzite_phase": {"cell_A": [[10.023, 0.0, 0.0], [0.0, 11.573, 0.0], [0.0, 0.0, 10.528]], "fractional_positions": {"Ga": "0.9985 0.9915 0.9874; 0.1700 0.2418 0.9939; 0.9965 0.0076 0.4970; 0.1558 0.2559 0.5083; 0.9783 0.1757 0.7489; 0.1469 0.4120 0.7451; 0.9808 0.6493 0.2568; 0.9951 0.4996 0.5064; 0.0074 0.6514 0.7544; 0.3438 0.1501 0.2524; 0.5041 0.4290 0.2288; 0.4902 0.2661 0.4898; 0.5268 0.9159 0.2515; 0.5324 0.9104 0.7577; 0.8177 0.2761 0.9926; 0.6818 0.0153 0.4956; 0.8357 0.2570 0.4981; 0.6691 0.1742 0.7384; 0.8313 0.4237 0.7444; 0.6741 0.5098 0.0154; 0.8138 0.9111 0.2634; 0.6563 0.5049 0.4984; 0.8572 0.7625 0.5058; 0.6858 0.6689 0.7470", "Sr": "0.9632 0.1522 0.2186; 0.1624 0.3749 0.2447; 0.1454 0.9119 0.2365; 0.1309 0.8986 0.7505; 0.3480 0.9916 0.9921; 0.3425 0.9852 0.4915; 0.3315 0.1575 0.7357; 0.5174 0.4053 0.7732; 0.3257 0.5022 0.9791; 0.3577 0.6958 0.7471; 0.7029 0.0217 0.0013; 0.8385 0.7602 0.9973", "Si": "0.9941 0.4929 0.0024; 0.1767 0.7352 0.0228; 0.1403 0.7346 0.5052; 0.5090 0.2661 0.0197; 0.5113 0.7476 0.0085; 0.2820 0.6288 0.2777; 0.3112 0.4927 0.5175; 0.5758 0.7720 0.5041; 0.6570 0.1792 0.2602; 0.8145 0.4271 0.2502; 0.6737 0.6728 0.2568; 0.8382 0.9343 0.7301", "N": "0.9290 0.9628 0.1456; 0.1870 0.1788 0.1581; 0.9989 0.1744 0.4442; 0.1635 0.4250 0.4659; 0.9590 0.0254 0.6690; 0.1287 0.2583 0.6898; 0.9858 0.1678 0.9416; 0.1166 0.4004 0.9526; 0.9545 0.4941 0.1734; 0.1582 0.6959 0.1914; 0.9952 0.6593 0.4423; 0.1297 0.8795 0.4711; 0.9887 0.4978 0.6908; 0.1443 0.7110 0.6613; 0.0493 0.6348 0.9484; 0.1410 0.8747 0.9899; 0.3669 0.9880 0.2317; 0.5094 0.2389 0.1963; 0.3229 0.1987 0.4324; 0.4784 0.4372 0.4501; 0.3567 0.9495 0.7309; 0.5247 0.2352 0.6571; 0.3627 0.2334 0.9458; 0.5314 0.4107 0.0324; 0.3437 0.5127 0.2126; 0.5535 0.7543 0.1764; 0.2814 0.6469 0.4402; 0.5553 0.8973 0.4335; 0.3124 0.4854 0.6821; 0.5629 0.7636 0.6584; 0.3426 0.7120 0.9885; 0.5540 0.8736 0.9369; 0.6723 0.0327 0.2305; 0.7784 0.2884 0.1891; 0.6703 0.1831 0.4273; 0.8294 0.4231 0.4209; 0.6848 0.0033 0.6882; 0.8243 0.2643 0.6868; 0.6495 0.2177 0.9262; 0.8377 0.4417 0.9392; 0.6796 0.5235 0.2128; 0.8232 0.7389 0.2307; 0.6590 0.6666 0.4265; 0.8371 0.9220 0.4437; 0.6955 0.5200 0.6738; 0.8474 0.7709 0.6932; 0.6186 0.6450 0.9262; 0.8708 0.9286 0.8819"}}, "notes_on_the_results": {"doubts": ["The methods disagree widely on the wurtzite phase's d33 with its plane clamped, in pm/V: from -2.24 to 2.52."]}, "run_times": ["one phase's search with PET-MAD, and its r²SCAN+rVV10 relaxations in our DFT code, 2 runs (96 atoms): 389 to 404 s each on 8 vCPUs (Intel Xeon).", "r²SCAN+rVV10 relaxations and responses to fields and strains, for 1 phase, in our DFT code (96 atoms): 7,424 s on 16 vCPUs (Intel Xeon).", "the phases relaxed again in r²SCAN, in our DFT code, with steps from PET-MAD (96 atoms): 78 s on 8 vCPUs (Intel Xeon).", "r²SCAN relaxations and responses to fields and strains, for 1 phase, in our DFT code (96 atoms): 3,861 s on 16 vCPUs (Intel Xeon).", "the phases relaxed again in PBEsol, in our DFT code, with steps from PET-MAD (96 atoms): 97 s on 8 vCPUs (Intel Xeon).", "PBEsol relaxations and responses to fields and strains, for 1 phase, in our DFT code (96 atoms): 7,254 s on 16 vCPUs (Intel Xeon).", "the phases relaxed again in LDA, in our DFT code, with steps from PET-MAD (96 atoms): 68 s on 8 vCPUs (Intel Xeon).", "LDA relaxations and responses to fields and strains, for 1 phase, in our DFT code (96 atoms): 5,097 s on 16 vCPUs (Intel Xeon Platinum 8488C).", "HSE06 relaxations and responses to fields and strains, for 1 phase, in our DFT code (96 atoms): 287 s on one H100."]}